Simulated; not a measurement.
{"formula": "FrY(CO3)2", "space_group": "C2/c", "property": "electric field gradients and quadrupole couplings", "method": {"name": "r²SCAN", "program": "dft", "known_error": "In our tests on 74 crystals, 83 quadrupole couplings of various elements lay typically 10% from the measured ones, and within 25% four times in five, though small ones can be far off."}, "notes": ["The gradients are for atoms at rest. Vzz is the tensor's principal value of largest size. A coupling is the size of eQVzz/h, for the isotope's tabulated quadrupole moment Q (Stone, IAEA, INDC(NDS)-0833, 2021). A site's number counts its element's sites in the structure's order.", "We haven't compared a gradient at Fr with measurement, so the known error doesn't cover it.", "The values leave out spin–orbit coupling.", "The remaining notes are on the crystal's structure and ground state.", "Nearly all the compounds of Fr from which the hull is built are copies of like elements' compounds, so a missing competing phase is likelier than usual.", "The gap in r²SCAN is typically 20 to 30% too narrow, by our tests."], "caution": "Some of these results are doubtful; see the notes after them.", "structure": {"cell": {"a": 9.121, "b": 9.204, "c": 7.478, "beta": 111.34}, "sites": [["Fr", "4e", 0, 0.0926, 0.25], ["Y", "4e", 0, 0.591, 0.25], ["C", "8f", 0.2167, 0.3674, 0.2298], ["O", "8f", 0.0843, 0.3784, 0.0838], ["O", "8f", 0.1789, 0.2259, 0.7627], ["O", "8f", 0.2335, 0.4571, 0.3676]], "relaxed_in": "r²SCAN", "starting_structure": "a guess, made by putting other elements into another crystal's structure, with its cell estimated from like compounds, by learned potentials and a fit to DFT's volumes"}, "values": {"sites": {"Fr": {"Vzz_1e21_V_per_m2": -10.9, "asymmetry": 0.11}, "Y": {"Vzz_1e21_V_per_m2": -7.97, "asymmetry": 0.39}, "C": {"Vzz_1e21_V_per_m2": 2.8, "asymmetry": 0.19}, "O1": {"Vzz_1e21_V_per_m2": 12.3, "asymmetry": 0.63, "Vzz_axis": "towards a neighbouring C", "isotope": "17O", "quadrupole_coupling_size_MHz": 7.59, "highest_NQR_line_MHz": 2.14}, "O2": {"Vzz_1e21_V_per_m2": -13.1, "asymmetry": 0.91, "Vzz_axis": "at 89° to its shortest bond (to C)", "isotope": "17O", "quadrupole_coupling_size_MHz": 8.08, "highest_NQR_line_MHz": 2.17}, "O3": {"Vzz_1e21_V_per_m2": 11.2, "asymmetry": 0.94, "Vzz_axis": "towards a neighbouring C", "isotope": "17O", "quadrupole_coupling_size_MHz": 6.95, "highest_NQR_line_MHz": 1.86}}}, "ground_state": {"method": "r²SCAN", "program": "dft", "energy_above_hull_meV_per_atom": 0, "magnetic_order": "none"}, "notes_on_the_results": {"notes": ["By Löwdin's projections, O1's p orbital along the axis of Vzz holds 1.43 electrons, and the two across it 1.74 each on average; O2's p orbital along the axis of Vzz holds 1.83 electrons, and the two across it 1.54 each on average; O3's p orbital along the axis of Vzz holds 1.44 electrons, and the two across it 1.73 each on average. These counts move charge from anions to cations, so they compare only between sites with like neighbours, and to about 0.03 electron. In our tests such counts followed large changes of a gradient, but not always those of about 10%.", "Where the asymmetry is near 1, Vzz's sign and axis say little."]}, "run_times": {"this_property": ["r²SCAN single point with electric field gradients (20 atoms, 144 k-points): 12 s on 16 vCPUs (Intel Xeon).", "r²SCAN single point (20 atoms, 144 k-points): 18 s on 16 vCPUs (Intel Xeon).", "Together these used 8.0 vCPU-minutes."]}}